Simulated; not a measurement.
{"formula": "ScWN3", "space_group": "P2_1/m", "property": "point defect", "of": {"defect": "O on N's site", "site": ["N", "2e", 0.2062, 0.25, 0.606]}, "method": {"name": "HSE06 supercell at one k-point, with the atoms held where r²SCAN left them after a search in PBEsol, and corrected for its size", "program": "VASP 6.6.1, with our DFT code for the band gap and the permittivities, and pydefect 0.10.1 for the correction"}, "notes": ["Charges from +1 to −1 were calculated, in a supercell of 80 atoms whose images lie 10.6 Å apart. There, at one mean-value k-point, away from Γ, VASP relaxed twelve defect structures with PBEsol, and then, with r²SCAN, the best at each charge that the defect held. A relaxation stops, often at its first step in the second functional, once it is predicted to gain under 4 meV more in the first or 8 meV in the second, and that gain is counted. One that runs out of steps may have up to 50 meV left. The size correction (after Kumagai and Oba) uses a static permittivity of 14 to 24 by axis. Of three sites it is on the one that is lowest at a charge of +1, by 0.16 and 0.71 eV in PBEsol. Its other charges were started only there, and on another site its levels may differ.", "VASP then ran HSE06 on three of the defect's structures and on the perfect cell, with the atoms held. Those are the states that were stable in r²SCAN or might become so, and the hybrid hasn't tested any other charge. The valence-band top is the perfect cell's highest level, moved by r²SCAN's step from its k-point to the true top, and the gap of 2.6 eV is HSE06's by our DFT code. These values leave out spin–orbit coupling, which hardly changes the ground state's gap.", "Only the nearest neighbours are listed, so longer bonds may be left out.", "The remaining notes are on the crystal's structure and ground state.", "The gap in r²SCAN is typically 20 to 30% too narrow, by our tests."], "caution": "Some of these results are doubtful; see the notes after them.", "values": {"host_band_gap_eV": 2.58, "stable_charges": [1, 0], "transition_levels": [{"charges": "+1/0", "above_valence_band_eV": 2.13, "below_conduction_band_eV": 0.45}]}, "structure": {"cell": {"a": 5.319, "b": 3.466, "c": 7.907, "beta": 107.91}, "sites": [["Sc", "2e", 0.0291, 0.25, 0.3276], ["W", "2e", 0.4823, 0.25, 0.8165], ["N", "2e", 0.2062, 0.25, 0.606], ["N", "2e", 0.6291, 0.25, 0.1129], ["N", "2e", 0.783, 0.25, 0.759]], "relaxed_in": "r²SCAN", "starting_structure": "a calculated one from the Open Quantum Materials Database"}, "ground_state": {"method": "r²SCAN", "program": "our DFT code", "energy_above_hull_meV_per_atom": 4, "magnetic_order": "none"}, "notes_on_the_results": {"notes": ["As the Fermi level rises through the gap, the defect's charge goes from +1 to 0. (+1/0) lies 2.13 eV above the valence-band top and 0.45 eV below the conduction-band bottom. No negative state was found to be stable in the gap.", "Counting from the valence-band top, the study from r²SCAN's energies, in the same gap, has (+1/0) at 2.17 eV.", "At a charge of +1, it has 1 W at 1.94 Å and 3 Sc at 2.12 to 2.34 Å, where N had 1 W at 1.85 Å and 3 Sc at 2.11 to 2.29 Å. At a charge of 0, with one unpaired electron and 75% of the atoms' spin on one W, it has 1 W at 2.02 Å and 3 Sc at 2.07 to 2.27 Å, where N had 1 W at 1.85 Å and 3 Sc at 2.11 to 2.29 Å.", "At a charge of −1 the extra electrons spread widely from each of the search's usual starting structures that settled in PBEsol, whose conduction band lies too low. So four distorted starting structures were relaxed again at a k-point where that band lies 0.22 eV higher. None gave a settled structure with those electrons localised in the gap. A DX centre isn't ruled out.", "HSE06 often makes so wide a gap too narrow, by a few tenths of an eV or, in the widest, by over 2 eV, so levels may lie further from one edge or both than is given, and one just inside the true gap may be missed."], "on_the_method": {"known_error": "Twenty donors' levels were 0.13 eV from measured ones on average, but the eight deeper than 0.1 eV were 0.3 off and the worst 1.2."}}, "run_times": {"this_property": ["Our DFT code, r²SCAN single point (10 atoms, 72 k-points): 7 s on 4 vCPUs (AMD EPYC).", "Our DFT code, HSE06 single point with band energies (10 atoms, 72 k-points, bands at 4 k-points): 72 s on 16 vCPUs (AMD EPYC).", "Our DFT code, r²SCAN single point with band energies (10 atoms, 150 k-points, bands at 4 k-points): 8 s on 4 vCPUs (AMD EPYC).", "Our DFT code, r²SCAN DFPT Γ-point phonons, permittivity and Born charges with their ground state (10 atoms, 120 k-points, further k-points of its own for the field's response): 31 s on 16 vCPUs (AMD EPYC).", "pydefect, finite-size charge corrections, 19 runs: 2 to 5 s each on 4 vCPUs, summing to 61 s.", "Its runs, timed or not, include those on the perfect crystal, and the semilocal search for the defect's structures."]}}